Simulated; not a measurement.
{"formula": "LiSrMnBr6", "space_group": "P312", "property": "relaxed structure and formation energy", "method": {"name": "r²SCAN+U+rVV10 (U = 1.7 eV on Mn)", "program": "dft", "known_error": "On oxides and halides with a U in our tests, it missed measured formation enthalpies by 0.03 eV per atom and volumes by 2% on average. Its competing phases and elements may have used any of our builds. Put on one zero, their energies agreed within 0.13 meV per atom in nine of ten, but about one magnetic run in fifty ended in another state."}, "notes": ["A learned potential took the relaxation's first steps, and DFT finished it. No distortion of lower symmetry was looked for, except any that an order of spins or orbitals brings, so the crystal may be unstable against one.", "The hull is built from a list of measured and predicted phases of these elements, in the same method. Most of those were relaxed by a learned potential and then loosely by DFT, which in a few left the potential's cell as it was.", "The energies of the metals with a U, and of O₂, F₂ and Cl₂, each have a shift that is fitted to measured formation enthalpies.", "The states at the Fermi level are averaged over about 0.1 eV.", "The formation energy is relative to bcc Li, fcc Sr (ferromagnetic in r²SCAN+rVV10, unlike the real metal; the moments lower that metal by about 8 meV per Sr atom), Mn's fitted energy and solid Br₂.", "Our list of phases has no other structure of this formula, so none was compared.", "r²SCAN+U+rVV10 can choose the wrong magnetic order, or give one to a crystal that really has none."], "caution": "Some of these results are doubtful; see the notes after them.", "values": {"formation_energy_eV_per_atom": -1.522, "energy_above_hull_meV_per_atom": 95, "band_gap_eV": 0.0, "states_at_fermi_level_per_eV_per_atom": 0.63, "unenhanced_sommerfeld_coefficient_mJ_per_K2_per_mol_of_atoms": 1.48, "density_g_per_cm3": 4.03, "volume_Å3_per_atom": 28.78, "magnetic_order": "ferromagnetic", "kind_of_order_is_decided_in_this_method": true, "net_moment_μB_per_formula_unit": 4.0, "dimensions_of_bonding": 3, "is_polar": false, "nearest_neighbours_Å": {"Mn–Br": 2.59, "Li–Br": 2.66, "Sr–Br": 3.04}, "neighbours": {"Li": "6 Br at 2.66 Å [LiBr₆ octahedron, angles 83 to 96°]", "Sr": "6 Br at 3.04 Å [SrBr₆ octahedron]", "Mn": "6 Br at 2.59 Å [MnBr₆ octahedron, angles 85 to 96°]", "Br": "1 Mn at 2.59 Å, 1 Li at 2.66 Å and 1 Sr at 3.04 Å"}, "shortest_distances_of_other_pairs_Å": {"Li–Mn": 3.91}, "lowest_mixture_of_other_formulas": [{"formula": "LiSrBr3", "space_group": "Pnma", "share_of_atoms": 0.556, "formation_energy_eV_per_atom": -2.155, "structure_is_from": "our own calculations"}, {"formula": "MnBr2", "space_group": "P-3m1", "share_of_atoms": 0.333, "formation_energy_eV_per_atom": -1.259, "structure_is_from": "the Materials Project"}, {"formula": "Br2", "share_of_atoms": 0.111}], "energy_above_that_mixture_meV_per_atom": 95}, "structure": {"cell": {"a": 6.767, "c": 6.533}, "sites": [["Li", "1a", 0, 0, 0], ["Sr", "1d", "1/3", "2/3", 0.5], ["Mn", "1e", "2/3", "1/3", 0], ["Br", "6l", 0.3411, 0.0378, 0.7689]], "relaxed_in": "r²SCAN+U+rVV10 (U = 1.7 eV on Mn)", "before_relaxation": {"source": "a calculated one from the Alexandria database", "space_group": "P312", "cell": {"a": 6.864, "c": 6.606}, "sites": [["Li", "1a", 0, 0, 0], ["Sr", "1d", "1/3", "2/3", 0.5], ["Mn", "1e", "2/3", "1/3", 0], ["Br", "6l", 0.3487, 0.0403, 0.7749]]}}, "notes_on_the_results": {"notes": ["Through its 6 Br, Li shares edges with 3 Mn, and corners with 6 Sr. Through its 6 Br, Sr shares corners with 6 Li and 6 Mn. Through its 6 Br, Mn shares edges with 3 Li, and corners with 6 Sr.", "The Mn ions lie on a symmetry axis and, by a rough count from the net moment, may have their d level partly filled. Uniform strains that split it led to no clearly lower state, but no run started from a Jahn–Teller distortion that alternates from ion to ion. So r²SCAN+U+rVV10 could have missed a gap that needs such a distortion, or an order of the orbitals or charges.", "Occupations of the d shells' natural orbitals, out of 1 for each spin, with U = 1.7 eV on Mn: Mn, majority 1.00 × 3, 0.90 × 2 and minority 0.15 × 2, 0.04 × 3.", "The electrons with a U may settle in several states, and this is the lowest that a search found in this cell.", "The crystal comes out as a metal with its U, which suits insulators: a U favours moments, and an order of charges or orbitals that would open a gap can be missed."]}, "run_times": {"relaxation_and_ground_state": ["The learned potential PET-OMat, first guess at the structure, which DFT may not use (9 atoms): 9 s on 4 vCPUs (AMD EPYC).", "r²SCAN+U+rVV10 single point, 16 runs (9 atoms, spin-polarised): from 7 s (3×3×3 k-mesh, light settings) to 39 s (4×4×4 k-mesh) on 4 vCPUs (Intel Xeon), summing to 5.3 min.", "r²SCAN+U+rVV10 single point, 9 runs (spin-polarised): from 5 s (9 atoms, 81 k-points, light settings) to 94 s (36 atoms, 48 k-points, light settings) on 16 vCPUs, summing to 3.9 min.", "r²SCAN+U+rVV10 search for the lowest filling of the orbitals, 2 runs (9 atoms, 12 k-points, spin-polarised, light settings): 16 to 50 s each on 4 vCPUs (Intel Xeon).", "r²SCAN+U+rVV10 relaxation (9 atoms, 150 k-points, spin-polarised, 5 steps): 20 s on 16 vCPUs (Intel Xeon).", "r²SCAN+U+rVV10 single point with band energies, 2 runs (9 atoms, 8×8×8 k-mesh, spin-polarised): 32 s (bands at 116 k-points) and 1.8 min (bands at 36 k-points) on 16 vCPUs (Intel Xeon).", "Together these used 2.2 vCPU-hours."]}}